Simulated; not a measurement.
{"formula": "SnGeSe2", "space_group": "Pmn2_1", "property": "spin–orbit splittings at the band edges", "method": {"name": "r²SCAN with spin–orbit coupling", "program": "dft", "known_error": "In our tests on 11 semiconductors with no atom heavier than tellurium, r²SCAN's split-off energies were typically 5% under the measured ones (in Carrier and Wei, arXiv:cond-mat/0403409), while its gaps are usually too narrow, and its spin splittings have had only one test against measurement (Sakano et al., arXiv:1205.3005)."}, "notes": ["The bands, and so the gap, were made self-consistent with spin–orbit coupling, with no atom moved.", "Coordinates of k are in the reciprocal axes of the conventional cell."], "caution": "The crystal's structure or ground state is in some doubt; see the notes after the results.", "structure": {"cell": {"a": 3.957, "b": 11.177, "c": 4.582}, "sites": [["Sn", "2a", 0, 0.1385, 0], ["Ge", "2a", 0, 0.6231, 0.2657], ["Se", "2a", 0, 0.4015, 0.4047], ["Se", "2a", 0, 0.8943, 0.9075]], "relaxed_in": "r²SCAN+rVV10", "starting_structure": "a calculated one from the Open Quantum Materials Database"}, "values": {"r²SCAN_gap_without_the_coupling_eV": 0.8, "r²SCAN_gap_with_the_coupling_eV": 0.75, "valence_top_at": "near k = (0, 0.5, 0.42)", "conduction_bottom_at": "near k = (0.36, 0, 0)", "valence_spin_splitting_meV": 0, "conduction_spin_splitting_meV": 63}, "ground_state": {"method": "r²SCAN+rVV10", "program": "dft", "energy_above_hull_meV_per_atom": 23, "magnetic_order": "none"}, "notes_on_the_results": {"notes": ["Without the coupling, neither edge is a threefold level that lies clear of the other bands, so no split-off energy is given.", "Spins at the valence edge: the band's two branches lie within 1 meV of each other. The edge lies 0.114 Å⁻¹ from the zone-boundary point k = (0, 0.5, 0.5), where time reversal makes them meet, and 237 meV higher than the band there. That is more than the splitting, so the edge has been moved by something else, and no linear coefficient describes it.", "Spins at the conduction edge: the band's two branches lie 63 meV apart, with their spins along [0 1 0]. The edge is a valley away from the k-points at which time reversal makes them meet, so it has no linear coefficient. Of such points the band comes nearest to the edge at Γ, 132 meV higher, near which its branches part by 2αk, with α of 0.33 eV Å along [0 1 0] and next to nothing across it.", "The remaining notes are on the crystal's structure and ground state.", "At its size, the gap in r²SCAN+rVV10 is typically 20 to 40% too narrow, by our tests, and can be under half the real one."]}, "run_times": {"this_property": ["r²SCAN single point, 2 runs (8 atoms): 9 s (50 k-points) and 18 s (192 k-points) on 4 vCPUs (AMD EPYC).", "r²SCAN single point with band energies, 3 runs (8 atoms, 50 k-points): from 14 s (bands at 30 k-points) to 24 s (bands at 92 k-points) on 4 vCPUs (AMD EPYC), summing to 52 s.", "r²SCAN+SOC single point with band energies (8 atoms, 50 k-points, with a search for the band edges over many further k-points): 43 s on 16 vCPUs (AMD EPYC).", "Together these used 17 vCPU-minutes."]}}